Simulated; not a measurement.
{"formula": "Ag3RuO3F3", "space_group": "R3", "property": "electric field gradients and quadrupole couplings", "method": {"name": "r²SCAN", "program": "dft", "known_error": "In our tests on 74 crystals, none a known magnet or with a U, 83 quadrupole couplings lay typically 10% from the measured ones, but small ones can be far off, and in four salts with nearly degenerate d orbitals Fe's Mössbauer splittings were mostly 1.6 to 3 times too large."}, "notes": ["The gradients are for atoms at rest. Vzz is the tensor's principal value of largest size. A coupling is the size of eQVzz/h, for the isotope's tabulated quadrupole moment Q (Stone, IAEA, INDC(NDS)-0833, 2021). A site's number counts its element's sites in the structure's order.", "The gradients are those of the magnetic state, whose order, uneven filling of the orbitals or slight distortion can give a site a gradient or an asymmetry that the structure's symmetry forbids. Where it makes a site's atoms differ, the largest is given. An NQR line leaves out the hyperfine field of that order, which would split it.", "The remaining notes are on the crystal's structure and ground state.", "Without a U, r²SCAN can turn an insulating oxide or halide with moments into a metal.", "r²SCAN can give a metal moments that are too large, or that the real one lacks, and can choose the wrong order."], "caution": "Some of these results are doubtful; see the notes after them.", "values": {"sites": {"Ag1": {"Vzz_1e21_V_per_m2": 7.62, "asymmetry": 0.0}, "Ag2": {"Vzz_1e21_V_per_m2": 4.34, "asymmetry": 0.0}, "Ag3": {"Vzz_1e21_V_per_m2": 4.77, "asymmetry": 0.0}, "Ru": {"Vzz_1e21_V_per_m2": -4.89, "asymmetry": 0.0, "isotope": "101Ru", "quadrupole_coupling_size_MHz": 54.4, "highest_NQR_line_MHz": 16.3}, "O": {"Vzz_1e21_V_per_m2": 5.8, "asymmetry": 0.89, "Vzz_axis": "towards a neighbouring Ru", "isotope": "17O", "quadrupole_coupling_size_MHz": 3.59, "highest_NQR_line_MHz": 0.966}, "F": {"Vzz_1e21_V_per_m2": 9.12, "asymmetry": 0.45}}}, "structure": {"cell": {"a": 5.857, "c": 13.473}, "sites": [["Ag", "3a", 0, 0, 0], ["Ag", "3a", 0, 0, 0.2274], ["Ag", "3a", 0, 0, 0.5001], ["Ru", "3a", 0, 0, 0.7648], ["O", "9b", 0.0203, 0.2797, 0.8286], ["F", "9b", 0.086, 0.7075, 0.3338]], "relaxed_in": "r²SCAN", "starting_structure": "a calculated one from the Open Quantum Materials Database"}, "ground_state": {"method": "r²SCAN", "program": "dft", "energy_above_hull_meV_per_atom": 17, "magnetic_order": "ferromagnetic"}, "notes_on_the_results": {"notes": ["By Löwdin's projections, O's p orbital along the axis of Vzz holds 1.51 electrons, and the two across it 1.66 each on average. These counts move charge from anions to cations, so they compare only between sites with like neighbours, and to about 0.03 electron. In our tests an imbalance of under 0.2 electron followed the gradient poorly.", "At Ag1, Ag2, Ag3, Ru and F, a coarser mesh of k-points may change the gradient by up to a quarter, or by 0.04 × 10²¹ V/m² where it is small.", "Where the asymmetry is near 1, Vzz's sign and axis say little.", "The remaining notes are on the crystal's structure and ground state.", "The Ru ions lie on a symmetry axis and, by a rough count from the net moment, may have their d level partly filled. Uniform strains that split it led to no clearly lower state, but no run started from a Jahn–Teller distortion that alternates from ion to ion. So r²SCAN could have missed a gap that needs such a distortion, or an order of the orbitals or charges.", "The ground state leaves out spin–orbit coupling, which is strong on Ru, and can change or remove the moments, and with them the order and any gap."]}, "run_times": {"this_property": ["r²SCAN single point with electric field gradients, 2 runs (10 atoms, spin-polarised): 74 s (12×12×12 k-mesh) and 2.4 min (15×15×15 k-mesh) on 16 vCPUs (AMD EPYC).", "r²SCAN single point (10 atoms, 784 k-points, spin-polarised): 48 s on 16 vCPUs (AMD EPYC).", "Together these used 71 vCPU-minutes."]}}